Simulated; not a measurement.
{"material": "A free film of cubic (Fm-3m) HfO2 with (100) faces, 6 layers of cations thick, at its crystal's own lattice, with 2 × (H2O taken up) on each face of the cell", "series": ["A free film of HfO2 with faces that come from the fluorite cube's {100}, 6 layers of cations thick, at its crystal's own lattice, with 2 × (H2O taken up) on each face of the cell. What changes is the phase and its face.", "A free film of cubic (Fm-3m) HfO2 with (100) faces, 6 layers of cations thick, at its crystal's own lattice, with both faces ended alike. What changes is the ending.", "A free film of cubic (Fm-3m) HfO2 with (100) faces, 6 layers of cations thick, at its crystal's own lattice, with n × (H2O taken up) on each face of the cell. What changes is the number n.", "A free film of a compound in the phase cubic (Fm-3m) with (100) faces, 6 layers of cations thick, at its crystal's own lattice, with 2 × (H2O taken up) on each face of the cell. What changes is the compound."], "method": "Plane-wave PAW DFT in VASP 6.6.1, with static nuclei and a 600 eV cutoff, on a neutral periodic film of Hf12O28H8 with 14 Å of vacuum and a dipole correction. It was cut from the crystal's r²SCAN+rVV10 structure (indexed on a cell of 5.040, 5.040 and 5.040 Å at 90.0°, 90.0° and 90.0°), with a face of 5.040 × 5.040 Å at 90.0°. Energies are on a 2×2 k-mesh that is shifted off Γ. Levels are on a 2×2 one with Γ, which can miss a band's edge, and so are HSE06's energies, as differences from r²SCAN+rVV10's. One-shot HSE06 is HSE06's energy and levels on r²SCAN+rVV10's orbitals, without self-consistency. There is no vibrational energy, substrate or electrode. The learned potential PET-MAD, with an electrostatic term of ours, relaxed 543 arrangements of a face on 1 cut of the crystal, with the inside held, and then 64 whole films. It also relaxed 2 starts made from the forms that like films take at another thickness or strain, in a smaller cell or in a like compound. With steps from PET-MAD, r²SCAN+rVV10 relaxed 5 structures, and this is the lowest. The others ended +0.26, +0.26, +0.26 and +0.42 eV from it. No larger cell was searched, and no other phase unless this film or a like one fell into it. Every atom was free, with no symmetry. The other functionals' values are single points on that structure and on its crystal's. By our own marks, a film keeps its phase if at most a twentieth of its middle layers' bonds break, as few are new, and as vectors they lie within 0.11 Å of the crystal's on average. A bond that moves by over 1.2 Å counts as broken.", "known_errors": ["r²SCAN+rVV10's adsorption energies of water, with no vibrations, against 10 heats measured on oxides' powders: 39% off on average (our mark is 25%), and 10 are too large in size; the changes between them are 59% off (mark 50%), and 26 of 33 go the right way. This missed our marks.", "r²SCAN+rVV10's adsorption energies of water and ammonia, with no vibrations, against 6 from thermal desorption off single faces of TiO2 and MgO: 24% off on average (our mark is 25%), and 5 are too large in size; the changes between them are 40% off (mark 50%), and 6 of 6 go the right way. This met our marks.", "r²SCAN+rVV10's surface energies with water, against 7 measured on powders: 62% off on average (our mark is 25%), and 0 are too large in size; the changes between them are 92% off (mark 50%), and 13 of 17 go the right way. This missed our marks.", "The crystals' ionisation energies in HSE06, one-shot or self-consistent, against 9 from photoemission on oxides and GaN: 7% off on average (our mark is 10%), and 3 are too large in size; the changes between them are 71% off (mark 50%), and 24 of 27 go the right way. This missed our marks.", "A search with twice the effort, from another seed, found a lower form, by over 0.02 J/m², in 3 of 34 films with an ending or moved ions that keep their phase. The largest gain was 0.09 J/m², or 8% of their mean surface energy.", "The records give the forms so found, but a film with no such start may have missed as much.", "With hydrogen on the faces, the levels depend on which of several nearly tied arrangements is lowest. In 33 of our first 94 watered films with several forms, those within 0.1 eV of each other differed by over 0.5 eV in the vacuum's step, and by up to 1.9 eV, or 30% of an ionisation energy.", "In PBEsol, Quantum ESPRESSO's energies for each area differ from VASP's by 1.1% on average, in 82 of our bare films.", "On average over the 348 of our bare HfO2 films that had both, one-shot HSE06 differs from self-consistent HSE06 by 0.3% in the energy for each area, +0.05 eV (+0.6%) in the ionisation energy and +0.13 eV (+2.5%) in the gap.", "Another code, our DFT code, with its own PAW files, puts the polar, antipolar and tetragonal crystals' r²SCAN+rVV10 energies over the monoclinic's within 2.1 meV per cation of VASP's, and within 3.5%."], "doubts": ["Some of these results are doubtful; see the notes after them."], "thickness_at_the_crystal's_density_nm": 1.51, "r²SCAN+rVV10_phase": "Of the 48 bonds that its middle has as cut, it has broken 6, and it has made 0 new. As vectors they lie 0.57 Å from the crystal's. The coordination there is 6.8. So it has left its phase, as it was cut. Of the compound's crystals that we calculated, each turned and strained to fit, the nearest to its middle is polar orthorhombic (Pca2₁), with the atoms a root-mean-square 0.05 Å off, and the next is rhombohedral (R3), at 0.28 Å.", "energies": {"about": "The film's energy over that of its crystal and the gases, for the area of its two faces, so it's their mean. The cell takes up 4 H2O, as free molecules at 0 K.", "excess_energy_J_per_m2": {"r²SCAN+rVV10": -0.542, "r²SCAN": -0.646, "PBEsol": -0.62, "LDA": -0.844, "one-shot HSE06": -0.503, "HSE06": -0.506}, "the_compound's_usual_phase": "monoclinic (P2₁/c)", "the_film's_energy_over_that_phase's_crystal_and_the_gases_meV_per_cation": {"r²SCAN+rVV10": 60.0, "r²SCAN": 62.5, "PBEsol": 39.7, "LDA": -57.0, "one-shot HSE06": 105.2, "HSE06": 103.5}, "its_own_crystal's_part_of_that_meV_per_cation": {"r²SCAN+rVV10": 203.1, "r²SCAN": 233.2, "PBEsol": 203.4, "LDA": 166.0, "one-shot HSE06": 238.1, "HSE06": 237.2}, "coverage": "7.87 × (H2O taken up) per nm²", "energy_of_the_change_from_the_bare_film_eV": {"for": "each (H2O taken up)", "r²SCAN+rVV10": -2.782, "r²SCAN": -2.637, "PBEsol": -2.481, "LDA": -2.849, "one-shot HSE06": -2.39, "HSE06": -2.386, "methods_agree_on_the_sign": "yes"}}, "r²SCAN+rVV10_stress": {"about": "The film's stress beyond its crystal's, as the mean of its two faces. It's positive where a face would shrink, and x is along the cell's first axis.", "excess_stress_N_per_m": {"xx": -0.62, "yy": -2.16, "xy": 1.28}}, "levels_eV": {"the_top's_vacuum_over_the_bottom's": {"r²SCAN+rVV10": -1.23, "r²SCAN": -1.24, "PBEsol": -1.17, "LDA": -1.15, "HSE06": -1.27}, "about_the_edges": "Against the vacuum beside each face. The film's own edges are its last filled and first empty levels, wherever in the film they lie.", "the_film's_own_edges": {"r²SCAN+rVV10": {"top": {"ionisation_energy": 5.38, "electron_affinity": 0.46}, "bottom": {"ionisation_energy": 6.61, "electron_affinity": 1.69}, "gap": 4.92}, "one-shot HSE06": {"top": {"ionisation_energy": 6.15, "electron_affinity": 0.56}, "bottom": {"ionisation_energy": 7.37, "electron_affinity": 1.78}, "gap": 5.59}, "HSE06": {"top": {"ionisation_energy": 6.11, "electron_affinity": 0.57}, "bottom": {"ionisation_energy": 7.38, "electron_affinity": 1.84}, "gap": 5.54}}}, "r²SCAN+rVV10_structure": {"about": "Coordinations are Hoppe's effective ones, with their weighted bond lengths. An anion's charge is Bader's, with its hydrogens'. A face's anions are those down to 1.2 Å under its outer layer of cations.", "space_group_within_0.05_A": "P1", "its_cut_leaves_two_like_faces": true, "the_crystal": {"coordination": 8.0, "bond_A": 2.182, "bader_charge_e": 2.7, "anions": ["8 O on 4 cations at 2.18 Å, -1.35 e"]}, "layers_of_cations_from_the_top": {"coordination": [6.5, 6.7, 6.8, 6.8, 6.8, 6.8], "bond_A": [2.127, 2.13, 2.131, 2.132, 2.125, 2.124], "bader_charge_e": [2.65, 2.66, 2.66, 2.66, 2.66, 2.67]}, "spacings_between_them_A": [2.628, 2.613, 2.613, 2.612, 2.605], "their_changes_from_the_crystal's_percent": [4.3, 3.7, 3.7, 3.6, 3.4], "each_face's_anions_and_any_foreign_ones_inside": {"top": ["1 O on 2 cations at 2.01 Å, -1.26 e", "1 O on 3 cations at 2.12 Å, -1.33 e", "2 OH on 2 cations at 2.19 Å, -0.70 e", "1 OH2 on 1 cation at 2.35 Å, +0.01 e"], "bottom": ["1 O on 3 cations at 2.07 Å, -1.31 e", "1 OH on 1 cation at 2.11 Å, -0.69 e", "3 OH on 2 cations at 2.14 Å, -0.67 e"]}, "cell_A": [[5.04, 0.0, 0.0], [0.0, 5.04, 0.0], [0.0, 0.0, 32.4]], "fractional_positions": {"H": "0.6468 0.9262 0.7843; 0.2055 0.3002 0.7578; 0.8894 0.9841 0.7545; 0.5193 0.4617 0.7260; 0.1353 0.4801 0.2521; 0.5407 0.9756 0.2460; 0.8247 0.7435 0.2382; 0.8573 0.2483 0.2157", "O": "0.7261 0.8731 0.7586; 0.1468 0.1692 0.7381; 0.2638 0.6627 0.7291; 0.6575 0.3284 0.7191; 0.8013 0.8266 0.6775; 0.2709 0.2138 0.6590; 0.2616 0.7172 0.6508; 0.7998 0.3251 0.6370; 0.6578 0.8216 0.5943; 0.1884 0.2110 0.5780; 0.1895 0.7121 0.5716; 0.6574 0.3202 0.5564; 0.7954 0.8183 0.5130; 0.2657 0.2102 0.4972; 0.2652 0.7109 0.4912; 0.7956 0.3171 0.4763; 0.6600 0.8112 0.4315; 0.1883 0.2113 0.4167; 0.1845 0.7117 0.4108; 0.6701 0.2994 0.3970; 0.7224 0.7455 0.3474; 0.2983 0.2424 0.3364; 0.2198 0.7429 0.3309; 0.8123 0.2702 0.3169; 0.8772 0.6648 0.2643; 0.4141 0.8631 0.2616; 0.2767 0.3490 0.2578; 0.8354 0.0983 0.2336", "Hf": "0.4535 0.9590 0.7014; 0.0068 0.4686 0.6914; 0.9911 0.9663 0.6206; 0.4615 0.4613 0.6101; 0.4593 0.9605 0.5398; 0.9952 0.4604 0.5296; 0.9910 0.9599 0.4593; 0.4625 0.4586 0.4487; 0.4522 0.9649 0.3789; 0.9974 0.4577 0.3679; 0.5282 0.5399 0.2997; 0.0723 0.0312 0.2862"}}, "notes_on_the_results": {"doubts": ["The first empty level of the film lies so near the vacuum's that it may be a state of the vacuum.", "This film has left the phase that it was cut from, so its values are those of what it became, and its energy for each area isn't that phase's surface energy. ", "The bare film keeps this phase only while its symmetry is held, and the ending's energy counts from that held film."]}, "run_times": ["a crystal's r²SCAN+rVV10 relaxation in VASP, with steps from PET-MAD, 6 runs (12 atoms): 264 to 519 s each on 8 vCPUs (AMD EPYC).", "a search of the faces with the learned potential PET-MAD, 5 runs (36 to 48 atoms): 264 to 446 s each on 16 vCPUs (AMD EPYC, Intel Xeon).", "a film's r²SCAN+rVV10 relaxation in VASP, with steps from PET-MAD, 14 runs (36 to 48 atoms): 384 to 2,272 s each on 16 vCPUs (AMD EPYC, Intel Xeon).", "relaxations with the learned potential PET-MAD, 3 runs (36 to 48 atoms): 52 to 66 s each on 8 vCPUs (AMD EPYC).", "a film's single points in VASP, in r²SCAN+rVV10, r²SCAN, PBEsol and the LDA, with Bader's charges by critic2, 2 runs (36 to 48 atoms): 475 to 556 s each on 16 vCPUs (Intel Xeon).", "a film's one-shot HSE06 single point in VASP, after one in r²SCAN+rVV10, 2 runs (36 to 48 atoms): 332 to 732 s each on 16 vCPUs (AMD EPYC).", "a film's HSE06 single point in VASP, after one in r²SCAN+rVV10, 2 runs (36 to 48 atoms): 1,331 to 2,433 s each on 32 vCPUs (AMD EPYC).", "a crystal's single points in VASP, in r²SCAN+rVV10, r²SCAN, PBEsol and the LDA, with Bader's charges by critic2, 2 runs (12 atoms): 157 to 262 s each on 8 vCPUs (AMD EPYC).", "a crystal's one-shot HSE06 single point in VASP, after one in r²SCAN+rVV10, 3 runs (12 atoms): 78 to 137 s each on 8 vCPUs (AMD EPYC, Intel Xeon).", "a crystal's HSE06 single point in VASP, after one in r²SCAN+rVV10 (12 atoms): 852 s on 16 vCPUs (AMD EPYC).", "a crystal's HSE06 single point in VASP, after one in r²SCAN+rVV10, 2 runs (12 atoms): 523 to 583 s each on 32 vCPUs (AMD EPYC, Intel Xeon).", "a crystal's r²SCAN+rVV10 relaxation in VASP, with steps from PET-MAD, 3 runs (12 to 24 atoms): 415 to 482 s each on 16 vCPUs (AMD EPYC).", "a crystal's single points in VASP, in r²SCAN+rVV10, r²SCAN, PBEsol and the LDA, with Bader's charges by critic2 (12 atoms): 176 s on 16 vCPUs (AMD EPYC).", "a molecule's r²SCAN+rVV10 relaxation in VASP, and its single points in the other functionals (3 atoms): 457 s on 16 vCPUs (AMD EPYC)."]}